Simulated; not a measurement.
{"formula": "Ba6IrCu", "space_group": "R-3", "property": "Bader charges", "method": {"name": "r²SCAN, with Bader's analysis of the density", "program": "our DFT code", "known_error": "In our tests on over 100 crystals, our DFT code's and VASP's mean charges of an element differed by 0.01 e in the median, and by about 0.3 e at most, in perchlorates, where our DFT code's match a calculation with all the electrons."}, "notes": ["A Bader charge is not an oxidation state: in a salt it's usually smaller, and in an alloy it also counts how the atoms share the space.", "Our own script averages the atoms' charges, and gives any maximum of the density on a bond between two like atoms of a non-metal or metalloid to those atoms.", "The values leave out spin–orbit coupling."], "caution": "Some of these results are doubtful; see the notes after them.", "structure": {"cell": {"a": 7.87, "c": 22.519}, "sites": [["Ba", "18f", 0.0071, 0.3189, 0.0795], ["Ir", "3a", 0, 0, 0], ["Cu", "3b", 0, 0, 0.5]], "relaxed_in": "r²SCAN", "starting_structure": "a calculated one from the Alexandria database"}, "values": {"mean_charges_e": null}, "ground_state": {"method": "r²SCAN", "program": "our DFT code", "energy_above_hull_meV_per_atom": 50, "magnetic_order": "ferromagnetic", "kind_of_order_is_decided_in_this_method": false}, "notes_on_the_results": {"notes": ["A run for this analysis departs from the ground state's: a moment differs by 0.45 μB. So one of the two isn't converged, or they are in different states. For that reason its figures, which follow, don't count as the crystal's values.", "Bader charges, in e, as each element's mean: Ba +0.66, Ir −2.30 and Cu −1.55.", "The density has maxima away from the nuclei, whose 0.12 electrons per formula unit belong to no atom.", "The atoms' regions have mean volumes, in Å³, of: Ba 49.9, Ir 50.5 and Cu 48.8.", "The remaining notes are on the crystal's structure and ground state.", "The magnetic order is undecided, since no order with opposed spins was tried. DFT often gives a metal weak moments that the real one lacks, so this one's may not be real."]}, "run_times": {"this_property": ["Our DFT code, r²SCAN single point with Bader charges, 2 runs (8 atoms, 245 k-points, spin-polarised): 91 s to 2.4 min each on 16 vCPUs (AMD EPYC)."]}}